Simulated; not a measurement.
{"material": "amorphous Si₅₆Al₃₆Ba₈ oxynitride with 7% N", "family": "silicate glasses and oxynitrides", "design": {"base": "Si", "second": "Al", "second_percent": 36, "third": "Ba", "third_percent": 8, "fourth": null, "fourth_percent": 0, "nitrogen": 7}, "nominal_atomic_percent": {"Al": 13.43, "Ba": 2.98, "N": 4.39, "O": 58.31, "Si": 20.89}, "method": "One cell of this glass, which learned potentials quenched from the melt and DFT then relaxed. One cell's values scatter about the glass's. Springs kept the hot anions from pairing. So fast a quench leaves more disorder than a real glass has, and the composition may really crystallise or unmix. VASP then calculated the cells in r²SCAN+rVV10 at one k-point, without spin. A cell counts as relaxed if no force is over 0.15 eV/Å. A learned potential proposes how the ions follow a strain or a field, and directions in which it slides are pinned. That can leave one cell's modulus a fifth too high. The moduli are Voigt's averages, an upper bound. Neighbours are counted within 1.32 times the cation's usual distance to its three nearest anions, and their means are over the cations. The mean bond length averages each kind of bond's median. The formation energy is from the elements' crystals and molecules, whose runs had their own cutoff and k-meshes, with no correction. The electrons' responses are plain r²SCAN's. The spectrum is of independent electrons on a finer mesh, with the empty bands raised by HSE06's shift. Tauc's line is fitted where α is 30,000 to 200,000 per cm, and no gap is given where it ends well below the cells' lowest transitions. The index is at 633 nm, from ε∞ in a finite field, with that spectrum's dispersion.", "check_against_measurements": {"summary": "Against measurements on dense films and bulk glasses of oxides and oxynitrides, this method's mean error, and its root-mean-square error in a change, were: density 1% low and 5% (45 cases); Young's modulus 18% low and 21% (29 cases); index 1% high and 3% (34 cases); dielectric constant κ 3% low and 37% (76 cases); Tauc gap 13% low and 23% (31 cases, and 1 with no value). Over amorphous materials of all sorts, they were 1% high and 2% for 50 bond lengths, and 1% high and 13% for 53 coordination numbers. No formation energy or thermal conductivity was compared.", "properties": {"density": {"bar": "met", "least_change_taken_as_resolved": "12%"}, "Young's modulus": {"bar": "missed, with an error in a change of 21% (23% among films), against a bar of 11% and 64% for predicting no change", "least_change_taken_as_resolved": "26%"}, "refractive index": {"bar": "missed, with an error in a change of 4.1% among films, against a bar of 3.5% and 19% for predicting no change", "least_change_taken_as_resolved": "7%"}, "dielectric constant κ": {"bar": "missed, with an error in a change of 37% (45% among films), against a bar of 15% and 90% for predicting no change", "least_change_taken_as_resolved": "45%"}, "Tauc gap": {"bar": "missed, with an error in a change of 23%, against a bar of 9% and 39% for predicting no change", "least_change_taken_as_resolved": "26%"}, "mean bond length": {"bar": "missed, with an error in a change of 2.7% among films, against a bar of 2% and 22% for predicting no change", "least_change_taken_as_resolved": "4%"}, "mean coordination number": {"bar": "missed, with an error in a change of 13% (15% among films), against a bar of 10% and 69% for predicting no change", "least_change_taken_as_resolved": "17%"}}}, "atoms_in_the_cell": {"Al": 14, "Ba": 3, "N": 4, "O": 60, "Si": 21}, "density_g_per_cm3": 2.869, "youngs_modulus_gpa": 84.213, "mean_coordination": 4.342, "mean_bond_length_angstrom": 1.834, "formation_energy_ev_per_atom": -2.968, "static_dielectric_constant": 6.46, "refractive_index": 1.585, "tauc_gap_ev": 6.354, "bulk_modulus_gpa": 60.723, "shear_modulus_gpa": 33.184, "electronic_dielectric_constant": 2.475, "hse06_gap_between_levels_at_gamma_ev": 4.747, "failures": [], "structure_from_the_learned_potential": {"cubic_cell_side_angstrom": 11.189, "positions_angstrom": {"Al": [[8.457, 7.127, 8.834], [10.781, 6.2, 0.517], [0.182, 9.547, 6.449], [8.236, 9.16, 7.059], [9.396, 5.88, 3.358], [7.698, 9.137, 1.835], [4.651, 10.375, 9.916], [10.868, 8.616, 2.825], [2.461, 7.058, 10.471], [0.425, 9.277, 0.324], [6.577, 3.595, 5.342], [6.335, 5.172, 9.497], [1.282, 4.202, 5.881], [0.901, 4.919, 9.017]], "Ba": [[0.677, 2.573, 2.751], [4.414, 0.041, 3.676], [7.09, 1.747, 8.087]], "N": [[8.137, 10.685, 1.008], [2.099, 8.486, 0.378], [9.107, 6.187, 10.283], [9.82, 1.719, 1.431]], "O": [[6.638, 9.302, 7.742], [4.88, 7.47, 7.26], [2.678, 7.179, 5.995], [7.679, 1.847, 10.84], [3.644, 0.842, 6.14], [8.398, 7.312, 7.017], [7.773, 4.262, 9.006], [9.39, 5.128, 6.274], [10.944, 6.863, 3.535], [8.868, 0.085, 9.552], [0.417, 7.954, 7.081], [1.574, 10.508, 6.763], [5.337, 1.673, 1.645], [2.743, 3.317, 6.142], [2.825, 1.34, 2.064], [8.274, 6.674, 4.412], [2.358, 6.711, 2.576], [4.944, 7.575, 4.605], [9.192, 0.146, 3.484], [7.467, 3.309, 1.722], [4.952, 4.243, 1.588], [10.634, 9.522, 4.821], [6.339, 9.135, 2.933], [8.802, 8.768, 9.057], [3.978, 11.104, 0.146], [5.414, 2.758, 6.366], [10.819, 10.335, 1.618], [3.657, 2.511, 10.939], [9.36, 3.807, 11.164], [7.544, 7.944, 0.612], [1.159, 5.42, 7.243], [11.124, 9.842, 9.941], [0.84, 6.058, 10.408], [10.491, 4.242, 8.858], [3.895, 2.18, 8.331], [8.966, 5.943, 1.644], [11.039, 3.153, 5.765], [0.386, 5.154, 1.775], [8.202, 2.862, 5.716], [8.054, 9.879, 5.479], [6.675, 6.839, 8.934], [3.78, 10.626, 8.4], [5.481, 6.705, 2.173], [9.596, 4.212, 3.85], [2.261, 3.964, 9.318], [6.309, 11.071, 9.972], [3.899, 8.808, 2.516], [1.393, 4.864, 4.247], [3.877, 9.548, 5.925], [4.959, 4.227, 9.374], [4.952, 8.647, 9.748], [6.558, 5.607, 0.091], [9.032, 8.868, 3.049], [6.771, 5.225, 5.996], [3.872, 6.184, 0.013], [2.432, 7.146, 8.703], [1.377, 9.046, 2.965], [9.918, 10.117, 7.428], [5.929, 3.13, 3.798], [10.73, 7.885, 1.076]], "Si": [[9.138, 9.953, 4.325], [9.516, 0.156, 1.832], [9.81, 10.033, 9.098], [3.157, 10.657, 6.945], [5.042, 5.722, 0.974], [1.052, 5.9, 3.073], [3.661, 3.27, 9.526], [5.202, 8.008, 3.069], [7.677, 0.203, 10.745], [9.567, 3.735, 5.415], [9.211, 4.523, 9.741], [4.108, 7.93, 5.933], [8.126, 6.09, 5.893], [3.869, 1.348, 0.85], [5.94, 3.096, 2.201], [3.875, 2.369, 6.717], [1.689, 7.011, 7.288], [8.007, 6.453, 0.449], [5.723, 8.17, 8.444], [2.424, 8.282, 2.021], [8.612, 2.62, 0.788]]}}, "structure_relaxed_by_dft": {"cubic_cell_side_angstrom": 11.151, "positions_angstrom": {"Al": [[8.414, 7.091, 8.772], [10.751, 6.18, 0.526], [0.149, 9.518, 6.416], [8.181, 9.132, 7.046], [9.372, 5.846, 3.328], [7.669, 9.101, 1.818], [4.618, 10.33, 9.877], [10.818, 8.597, 2.827], [2.453, 7.069, 10.436], [0.424, 9.261, 0.34], [6.555, 3.55, 5.307], [6.309, 5.13, 9.462], [1.29, 4.193, 5.873], [0.91, 4.915, 8.989]], "Ba": [[0.738, 2.539, 2.751], [4.689, 0.116, 3.729], [7.11, 1.749, 8.06]], "N": [[8.079, 10.673, 1.023], [2.1, 8.488, 0.387], [9.078, 6.172, 10.224], [9.796, 1.737, 1.456]], "O": [[6.582, 9.261, 7.722], [4.834, 7.409, 7.238], [2.625, 7.195, 5.956], [7.671, 1.868, 10.803], [3.608, 0.836, 6.105], [8.336, 7.283, 6.964], [7.755, 4.243, 8.963], [9.344, 5.106, 6.24], [10.903, 6.843, 3.532], [8.818, 0.081, 9.523], [0.348, 7.922, 7.059], [1.56, 10.446, 6.714], [5.385, 1.672, 1.562], [2.761, 3.33, 6.144], [2.921, 1.308, 2.169], [8.213, 6.62, 4.357], [2.369, 6.719, 2.585], [4.928, 7.505, 4.59], [9.086, 0.159, 3.485], [7.459, 3.371, 1.702], [4.92, 4.238, 1.595], [10.57, 9.503, 4.793], [6.336, 9.101, 2.946], [8.77, 8.731, 8.987], [3.954, 11.037, 0.159], [5.413, 2.692, 6.331], [10.76, 10.31, 1.632], [3.571, 2.469, 10.939], [9.372, 3.809, 11.116], [7.522, 7.924, 0.583], [1.157, 5.411, 7.22], [11.08, 9.805, 9.911], [0.842, 6.047, 10.38], [10.471, 4.233, 8.801], [3.891, 2.14, 8.319], [8.956, 5.923, 1.613], [11.017, 3.132, 5.757], [0.404, 5.14, 1.778], [8.182, 2.826, 5.68], [7.98, 9.836, 5.465], [6.639, 6.793, 8.897], [3.745, 10.564, 8.365], [5.46, 6.701, 2.146], [9.584, 4.184, 3.822], [2.254, 3.939, 9.276], [6.261, 11.058, 9.938], [3.894, 8.828, 2.542], [1.404, 4.854, 4.247], [3.903, 9.519, 5.888], [4.952, 4.159, 9.396], [4.912, 8.597, 9.734], [6.537, 5.581, 0.086], [8.988, 8.832, 3.034], [6.723, 5.175, 5.967], [3.851, 6.164, 11.139], [2.398, 7.164, 8.669], [1.355, 9.036, 2.973], [9.865, 10.113, 7.389], [5.915, 3.045, 3.767], [10.69, 7.866, 1.074]], "Si": [[9.065, 9.918, 4.309], [9.463, 0.178, 1.84], [9.772, 10.005, 9.06], [3.141, 10.605, 6.9], [5.019, 5.71, 0.957], [1.067, 5.895, 3.075], [3.637, 3.221, 9.521], [5.18, 7.987, 3.067], [7.629, 0.22, 10.72], [9.545, 3.708, 5.387], [9.196, 4.511, 9.692], [4.083, 7.893, 5.904], [8.07, 6.058, 5.847], [3.874, 1.311, 0.878], [5.936, 3.094, 2.165], [3.87, 2.346, 6.706], [1.649, 7.011, 7.257], [7.986, 6.432, 0.425], [5.674, 8.122, 8.42], [2.423, 8.301, 2.031], [8.603, 2.641, 0.791]]}}, "run_times": ["melt and quench on the learned potential PET-MAD-S 1.6 (with VASP's single points, to correct its pressure), 6 runs (99 to 102 atoms): 7,071 to 8,242 s each on 4 vCPUs (AMD EPYC).", "r²SCAN+rVV10 relaxation in VASP, 6 runs (99 to 102 atoms): 529 to 771 s each on 16 vCPUs (AMD EPYC, Intel Xeon).", "r²SCAN response to a field in VASP, 4 runs (99 to 102 atoms): 1,437 to 3,379 s each on 16 vCPUs (AMD EPYC).", "r²SCAN+rVV10 force constants in VASP, 4 runs (99 to 102 atoms): 777 to 929 s each on 16 vCPUs (AMD EPYC).", "r²SCAN+rVV10 elastic constants in VASP, 6 runs (99 to 102 atoms): 677 to 1,478 s each on 16 vCPUs (AMD EPYC, Intel Xeon).", "HSE06 levels in VASP, 4 runs (99 to 102 atoms): 150 to 272 s each on 16 vCPUs (AMD EPYC, Intel Xeon).", "r²SCAN optical spectrum in VASP, 4 runs (99 to 102 atoms): 458 to 733 s each on 16 vCPUs (AMD EPYC, Intel Xeon)."]}